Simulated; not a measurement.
{"formula": "GaI3", "space_group": "P2_1/c", "property": "effective masses", "method": {"name": "r²SCAN+rVV10 without spin–orbit coupling or phonons, as the bare bands' conductivity masses, averaged over each edge's carriers at 300 K", "program": "The DFT code and BoltzTraP2 26.3.1", "known_error": "We have no test on crystals of molecules, whose masses depend strongly on the functional, and whose real carriers often hop as small polarons."}, "notes": ["A carrier's mass is the harmonic mean over directions.", "The distance to the next band is the least at one k-point, among the states within 0.1 eV of the edge.", "Spin–orbit coupling on its heavy atoms can change the masses markedly.", "Coordinates of k are in the reciprocal axes of the conventional cell.", "The remaining notes are on the crystal's structure and ground state.", "Only estimates put some other structures of this formula higher, so one may still be lower. They rest on stored DFT results in the DFT code's r²SCAN+D4, shifted by a fit to the scale of the DFT code's r²SCAN+rVV10. Only the shift depends on structures that a learned potential relaxed.", "In a crystal of molecules, the gap in r²SCAN+rVV10 was typically 35 to 45% narrower than by G₀W₀ in our tests.", "With spin–orbit coupling a gap in r²SCAN+rVV10 is usually too narrow, so it needn't be nearer the real one than the gap without."], "structure": {"cell": {"a": 9.546, "b": 6.008, "c": 11.78, "beta": 107.75}, "sites": [["Ga", "4e", 0.1979, 0.0016, 0.0489], ["I", "4e", 0.0007, 0.7316, 0.3801], ["I", "4e", 0.3316, 0.2438, 0.4502], ["I", "4e", 0.3334, 0.7522, 0.7135]], "relaxed_in": "r²SCAN+rVV10", "starting_structure": "a measured one from the Crystallography Open Database"}, "values": {"electron_mass_mₑ": 2.4, "electron_masses_by_direction_mₑ": {"at 21° from [101]": 1.6, "along b": 2.8, "at 8° from [10−1]": 3.8}, "electron_density_of_states_mass_mₑ": 4.0, "effective_density_of_conduction_states_at_300_K_per_cm3": 2e+20, "conduction_bottom_at": "zone-boundary point k = (0.5, 0, 0)", "distance_to_the_next_conduction_band_eV": 0.0, "hole_mass_mₑ": 2.2, "hole_masses_by_direction_mₑ": {"along b": 1.8, "at 4° from c": 1.8, "at 4° from the normal to the bc plane": 3.5}, "hole_density_of_states_mass_mₑ": 7.4, "effective_density_of_valence_states_at_300_K_per_cm3": 5.1e+20, "valence_top_at": "Γ", "distance_to_the_next_valence_band_eV": 0.0}, "ground_state": {"method": "r²SCAN+rVV10", "program": "dft", "energy_above_hull_meV_per_atom": 0, "magnetic_order": "none"}, "notes_on_the_results": {"notes": ["The conduction band comes within 0.02 eV of its bottom at Γ too."]}, "run_times": {"this_property": ["r²SCAN+rVV10 single point with band energies, 6 runs (16 atoms, 18 k-points): from 17 s (bands at 33 k-points) to 92 s (bands at 225 k-points) on 16 vCPUs, summing to 4.3 min.", "r²SCAN+rVV10 single point with band energies (16 atoms, 18 k-points, bands at 1 k-point): 21 s on 4 vCPUs (Intel Xeon).", "BoltzTraP2, band interpolation and Boltzmann transport (16 atoms, 10 bands, 731 irreducible k-points): 19 s on 4 vCPUs (AMD EPYC).", "Together these used 72 vCPU-minutes."]}}